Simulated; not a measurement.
{"formula": "GdCo2B2", "space_group": "I4/mmm", "property": "relaxed structure and formation energy", "method": {"name": "r²SCAN", "program": "dft", "known_error": "On alloys and other crystals with few anions or none in our tests, it missed measured formation enthalpies by 0.05 eV per atom and volumes by 1.5% on average. Its competing phases and elements may have used one too. Put on one zero, their energies agreed within 0.13 meV per atom in nine of ten, but about one magnetic run in fifty ended in another state."}, "notes": ["A learned potential took the relaxation's first steps, and DFT finished it. No distortion of lower symmetry was looked for, except any that an order of spins or orbitals brings, so the crystal may be unstable against one.", "The hull is built from a list of measured and predicted phases of these elements, in the same method. Most of those were relaxed by a learned potential and then loosely by DFT, which in a few left the potential's cell as it was.", "In our tests the cohesive energies of 22 transition metals missed by 0.4 eV per atom on average, and a compound carries its elements' errors in proportion.", "The states at the Fermi level are averaged over about 0.1 eV.", "r²SCAN puts the magnetic metals Cr, Fe and Co too low in energy beside many of their compounds, so one that has been made can seem unstable, most of all where that element is among its competing phases. In our tests, the formation energies of CoSb, Co₂P, Zr₂Co, HfCo₂, FeGe, FeSi and Cr₃Si lay about 0.1 to 0.2 eV per atom above measured ones, but those of Pt's alloys with Cr or Fe (CrPt₃, FePt, FePt₃ and Fe₃Pt) lay about as far below.", "r²SCAN can choose the wrong magnetic order in a metal."], "caution": "Some of these results are doubtful; see the notes after them.", "structure": {"cell": {"a": 3.54, "c": 9.572}, "sites": [["Gd", "2a", 0, 0, 0], ["Co", "4d", 0, 0.5, 0.25], ["B", "4e", 0, 0, 0.3421]], "relaxed_in": "r²SCAN", "before_relaxation": {"source": "a calculated one from the Materials Project", "space_group": "I4/mmm", "cell": {"a": 3.543, "c": 9.561}, "sites": [["Gd", "2a", 0, 0, 0], ["Co", "4d", 0, 0.5, 0.25], ["B", "4e", 0, 0, 0.3423]]}}, "values": {"formation_energy_eV_per_atom": -0.485, "energy_above_hull_meV_per_atom": 0, "cohesive_energy_eV_per_atom": 5.66, "band_gap_eV": 0.0, "states_at_fermi_level_per_eV_per_atom": 0.33, "unenhanced_sommerfeld_coefficient_mJ_per_K2_per_mol_of_atoms": 0.79, "density_g_per_cm3": 8.21, "volume_Å3_per_atom": 12.0, "magnetic_order": "ferromagnetic", "kind_of_order_is_decided_in_this_method": false, "net_moment_μB_per_formula_unit": 7.05, "dimensions_of_bonding": 3, "is_polar": false, "nearest_neighbours_Å": {"Co–B": 1.98, "Gd–B": 2.92}, "neighbours": {"Gd": "8 B at 2.92 Å, 8 Co at 2.98 Å and 4 Gd at 3.54 Å [GdB₈ cube; 2 more B at 3.28 Å]", "Co": "4 B at 1.98 Å, 4 Co at 2.50 Å and 4 Gd at 2.98 Å [CoB₄ tetrahedron, angles 101 to 127°]", "B": "4 Co at 1.98 Å and 4 Gd at 2.92 Å"}, "lowest_mixture_of_other_formulas": [{"formula": "GdCo4B4", "space_group": "P4_2/n", "share_of_atoms": 0.6, "formation_energy_eV_per_atom": -0.417, "structure_is_by_analogy": true}, {"formula": "GdCoB", "space_group": "P4/nmm", "share_of_atoms": 0.4, "formation_energy_eV_per_atom": -0.424, "structure_is_by_analogy": true}], "energy_above_that_mixture_meV_per_atom": -65}, "measured": ["Measured at an unlisted temperature: a = 3.573 Å and c = 9.540 Å (Bulletin of the Chemical Society of Japan, 1973; COD 1510993). The relaxed volume is 1.5% smaller. Only the cell is compared, since that entry's coordinates are uncertain.", "The measured direction of the moments of its Gd atoms is in the basal plane, at 4.1 K, by ¹⁵⁵Gd Mössbauer spectroscopy (Felner, Solid State Communications, 1984).", "Measured: saturation moment per atom 1.4 μB (single crystal)."], "notes_on_the_results": {"notes": ["The formation energy is relative to ferromagnetic hcp Gd, ferromagnetic fcc Co (lower in r²SCAN than its usual form) and α-rhombohedral B.", "Learned potentials relaxed some other structures of this formula and put them higher, and DFT didn't calculate them, so one may still be lower. The nearest are in space groups Fddd and P-1, and are estimated to lie about 30 and 30 meV per atom higher.", "The relaxed crystal is itself among the listed phases, one from the Materials Project, and the Materials Project or the COD lists a sample in its space group.", "The magnetic order is undecided, since the lowest states are too close to rank with confidence."]}, "run_times": {"relaxation_and_ground_state": ["r²SCAN single point, 8 runs (spin-polarised): from 5 s (5 atoms, 784 k-points, light settings) to 18 s (5 atoms, 2,304 k-points) on 4 vCPUs (AMD EPYC), summing to 77 s.", "r²SCAN single point, 4 runs (spin-polarised): from 10 s (10 atoms, 400 k-points, light settings) to 39 s (20 atoms, 576 k-points) on 16 vCPUs (AMD EPYC), summing to 84 s.", "r²SCAN relaxation, 2 runs (spin-polarised): 10 s (5 atoms, 800 k-points, 6 steps) and 22 s (10 atoms, 1,152 k-points, 4 steps) on 16 vCPUs (AMD EPYC).", "r²SCAN single point with band energies (5 atoms, 2,304 k-points, bands at 348 k-points, spin-polarised): 15 s on 16 vCPUs (AMD EPYC).", "Together these used 40 vCPU-minutes."]}}